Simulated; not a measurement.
{"subject": "InP with C on 3.12% of the P sites (6.1×10²⁰ cm⁻³)", "series": ["Dopants on 3.12% of the P sites of InP (6.1×10²⁰ cm⁻³)", "C on P in InP"], "host": {"name": "InP", "space_group": "F-43m", "conventional_vectors_ang": {"a": [5.886, 0.0, 0.0], "b": [0.0, 5.886, 0.0], "c": [0.0, 0.0, 5.886]}, "about": "Its lattice was relaxed beforehand in our DFT code, with r²SCAN+rVV10.", "conduction_edge_at": "Γ", "valence_edge_at": "Γ"}, "cell": {"about": "One neutral dopant in a periodic cell with the undoped lattice, so the dopants form an ordered array, all of them substitutional, with no pairs, clusters or compensating defects. It doesn't show whether so much can be dissolved, or how much of it would be active in a real sample. In particular, one neutral dopant can't form a negative DX centre by taking another's electron.", "formula": "In32P31C", "nearest_dopants_apart_ang": 11.8, "vectors_ang": [[11.771, 0.0, 0.0], [0.0, 11.771, 0.0], [0.0, 0.0, 11.771]]}, "structure": {"method": "r²SCAN in VASP 6.6.1 (our patched build), on a k-mesh of 3×3×3, through Γ, with our own optimiser. PBEsol first relaxed 6 starts with no symmetry in a cell of 64 atoms: the dopant on its site, with its neighbours moved out or in, with a bond broken in either of two ways, and shaken. r²SCAN then relaxed the lowest few there, each with the symmetry that it nearly had, and the best once more with no symmetry and a bond stretched. A form with less symmetry is taken only if it's lower by about 0.03 eV. In r²SCAN, a dopant whose valence differs from the replaced atom's began with a moment, and unless one is given lost it, or was lower without it. A hybrid's own relaxation, which wasn't run, might trap a carrier that this leaves free.", "site": "P site, beside 4 In", "point_group": "-43m", "keeps_the_site's_symmetry": true, "dopant's_move_ang": 0.0, "bonds_ang": ["In 2.224", "In 2.224", "In 2.224", "In 2.224"], "the_replaced_atom's_bonds_ang": ["In 2.549", "In 2.549", "In 2.549", "In 2.549"], "atoms_near_the_dopant_ang": ["C 0.000 0.000 0.000", "In -1.284 -1.284 -1.284", "In -1.284 1.284 1.284", "In 1.284 -1.284 1.284", "In 1.284 1.284 -1.284", "P -0.019 2.894 2.894", "P 0.019 2.894 -2.894", "P 0.019 -2.894 2.894", "P -0.019 -2.894 -2.894", "P 2.894 -0.019 2.894", "P 2.894 0.019 -2.894", "P 2.894 2.894 -0.019", "P 2.894 -2.894 0.019", "P -2.894 0.019 2.894", "P -2.894 -0.019 -2.894", "P -2.894 2.894 0.019", "P -2.894 -2.894 -0.019"]}, "lattice_strain": {"method": "r²SCAN in VASP 6.6.1 (our patched build): the doped cell's stress, less the undoped cell's and corrected for the plane waves' cutoff and the forces left on its atoms, over the host's stiffness. This is the strain that would free the cell, to first order, averaged over the dopant's orientations. It includes the free carriers' own effect. The bands below are at the undoped lattice, and the gap's further change is the undoped host's under this strain, in r²SCAN.", "known_error": "Against measured lattices, for 17 dopants in Si, Ge, diamond, GaAs, GaSb and two oxides, the median error in the strain over the dopants' density was 0.25 Å³, or 9%, with every sign right, which passed our check. In those oxides, Nb's in SrTiO₃ was 1% too large, and Sn's in In₂O₃ 37% too small. It has no layered host.", "mean_linear_strain_percent": -0.441, "linear_strain_over_the_dopants'_density_ang3": -7.19, "gap's_further_change_eV": 0.077}, "bands": {"method": "Each method is a self-consistent run in VASP 6.6.1 (our patched build) on the structure above, with a Gaussian smearing of 0.08 eV and no spin–orbit coupling. Our own script unfolds its orbitals by projecting them on the host's Bloch states. A doped cell's band edge is where most of the weight of the host's edge state has gone, so the dopant's own states may lie in the gap beyond it. Where the dopant splits degenerate states, an edge or valley is the mean of those that fold onto one k-point of the cell. Changes are from the same cell with no dopant, and an edge's own shift is against the mean potential at the cores of the host's atoms beyond the dopant's neighbours. A share on an atom is that of the weight within all the atoms' spheres. Carriers count as free where over half of their orbital (or 35%, if that gives a whole number of them) lies on the host's few states nearest the edge, or nearly all on its nearest dozen, and the edge itself holds some. Two filled orbitals that share one such state evenly count as one. The plane waves reach 430 eV, with the PAW files C_GW, In_d_GW and P_GW. The undoped host's Fermi surface for that many carriers comes from fine k-meshes of its primitive cell, in the same method, at 0 K, and gives the rigid bands' values. The unfolded band's shift and slope at 4 pairs of k-points then give the values with the dopant, and those with the same carriers in a uniform background in its place. Those points lie away from the array's Bragg planes, on HSE06's surface for the nearest of 0.5, 1, 2 or 3 carriers in the cell. An ordered array also slows an orbital just by mixing in the host's states that it folds nearby, as a random alloy wouldn't. So the slope is divided by that which the same mixture of up to 14 of the nearest would have in the rigid bands. The Fermi level and the edges keep the array's repulsion between those states, except among nearly level ones, whose mean is taken. The optical mass is ne²/ε₀ωp², with ωp unscreened, so a measured plasma edge lies lower by about √ε∞. It has no enhancement by phonons. None of these functionals has the carriers' dynamical screening, which narrows a real doped crystal's gap, and only the hybrid has part of their exchange. The absorption edge is the lowest vertical transition that the carriers don't block, whether or not it's allowed, with no excitons or band tails. The band that holds no carriers is taken to shift as its edge does. The array folds host states near the valence edge onto each other, and the dopant's self-consistent potential mixes them. The scattering potential is the root-mean-square matrix element between those that first become nearly level, about 0.23 eV from the edge and 0.53 Å⁻¹ apart, times the cell's volume. Where a second band is nearly level at the same wavevector, the mean includes the element with it too, which may be zero by symmetry. In the Born approximation the rate of scattering between them goes as its square. It isn't a mobility, and says nothing of scattering between other states. It's left out where the dopant mixes them strongly with further levels.", "known_error": "The masses missed our check against measured plasma energies: for 10 pairs of host and dopant, HSE06's median error was 32%, and the meta-GGAs' 19 to 34%. In HSE06, Mo in In₂O₃ got no mass, and counts as a miss. P in Ge was within 1%, Sn in In₂O₃ about 10% too light, C in GaAs 45% too heavy, and Nb in SrTiO₃ 65% too light. Two labs' masses for Al in ZnO themselves differ by a factor of 1.8. The rise of the absorption edge, or of the Fermi level over the valence edge, missed our check: for 10 donors in oxides and GaN, HSE06's was always above the measured one, by a median of 0.24 eV, or 82%, and the meta-GGAs' by 0.23 to 0.29 eV. It had the right order in 39 of the 41 pairs of one lab's samples that differ by over 0.05 eV. The gap's narrowing by carriers missed our check: for Si in β-Ga₂O₃ and Zn in GaAs, HSE06 gave only about 12% of that inferred from measurements, and the meta-GGAs about 5%. In our tests on F in ZnO and Al in Si, a cutoff of 620 eV with finer grids moved the meta-GGAs' change of gap, Fermi level and mass by at most 1%. For Al in 54 atoms of Si, a finer k-mesh moved HSE06's by 3%, 1% and under 1%. The array's shape matters. For 147 dopants in two shapes of cell, scaled to one concentration, r²SCAN's change of gap differed by a median of 0.012 eV (28% of it), and for one in ten by over 0.04 eV, or more than its own size. Between two shapes of cell, for 120 donors and acceptors in r²SCAN, the dopant's effect on the Fermi level differed by a median of 0.006 eV (2% of its depth), and for one in ten by over 0.04 eV (9%). Its effect on the mass differed by under 4% of the mass for nine in ten. ", "HSE06, a screened hybrid": {"k_mesh": "2×2×2, shifted off Γ", "spin": "It was run without spin.", "outcome": "Each dopant gives 1 free hole to the host's valence band, or 6.1×10²⁰ cm⁻³.", "undoped_gap_eV": 1.397, "gap_change_eV": -0.124, "conduction_edge": {"shift_eV": -0.059, "weight_kept_percent": 97, "on_the_dopant_percent": 2.4}, "valence_edge": {"shift_eV": 0.065, "weight_kept_percent": 99, "on_the_dopant_percent": 2.6}, "free_holes": {"with_the_dopant": {"fermi_level_below_the_valence_edge_eV": 0.179, "fermi_level_below_the_conduction_edge_eV": 1.452, "absorption_edge's_rise_eV": 0.199, "optical_mass_in_electron_masses": 0.495, "unscreened_plasma_energy_eV": 1.31}, "undoped_in_a_uniform_background": {"gap_change_eV": -0.007, "fermi_level_below_the_valence_edge_eV": 0.185, "absorption_edge's_rise_eV": 0.322, "optical_mass_in_electron_masses": 0.486, "unscreened_plasma_energy_eV": 1.32}, "undoped_with_rigid_bands": {"fermi_level_below_the_valence_edge_eV": 0.182, "absorption_edge's_rise_eV": 0.327, "optical_mass_in_electron_masses": 0.487, "unscreened_plasma_energy_eV": 1.32, "states_at_the_fermi_level_per_eV_cm3": 5.1e+21}}, "band_at_the_fermi_surface": {"slope_over_the_undoped_band's": 0.98, "at_each_pair_of_k_points": [0.99, 0.98, 0.98, 0.98], "with_only_the_seven_nearest_put_down_to_the_array": 0.98, "with_the_array's_own_slowing": 0.98, "weight_kept_percent": 99, "on_the_dopant_percent": 2.6, "mostly_in_its_shell": "p", "on_the_replaced_atom_when_undoped_percent": 2.3}, "scattering_potential_for_holes_eV_ang3": 31.0}, "r²SCAN, a meta-GGA": {"k_mesh": "6×6×6, shifted off Γ", "spin": "It was run without spin.", "outcome": "Each dopant gives 1 free hole to the host's valence band, or 6.1×10²⁰ cm⁻³.", "gap_change_eV": -0.111, "conduction_edge": {"shift_eV": -0.065, "weight_kept_percent": 96, "on_the_dopant_percent": 2.5}, "valence_edge": {"shift_eV": 0.045, "weight_kept_percent": 99, "on_the_dopant_percent": 2.7}, "free_holes": {"with_the_dopant": {"fermi_level_below_the_valence_edge_eV": 0.169, "fermi_level_below_the_conduction_edge_eV": 1.141, "absorption_edge's_rise_eV": 0.199, "optical_mass_in_electron_masses": 0.515, "unscreened_plasma_energy_eV": 1.28}, "undoped_in_a_uniform_background": {"gap_change_eV": 0.012, "fermi_level_below_the_valence_edge_eV": 0.175, "absorption_edge's_rise_eV": 0.328, "optical_mass_in_electron_masses": 0.505, "unscreened_plasma_energy_eV": 1.29}, "undoped_with_rigid_bands": {"fermi_level_below_the_valence_edge_eV": 0.175, "absorption_edge's_rise_eV": 0.316, "optical_mass_in_electron_masses": 0.502, "unscreened_plasma_energy_eV": 1.3, "states_at_the_fermi_level_per_eV_cm3": 5.3e+21}, "rigid_bands'_change_with_spin_orbit_coupling": {"fermi_level's_depth_eV": 0.028, "optical_mass_percent": 8}}, "band_at_the_fermi_surface": {"slope_over_the_undoped_band's": 0.97, "at_each_pair_of_k_points": [0.97, 0.97, 0.98, 0.98], "with_only_the_seven_nearest_put_down_to_the_array": 0.97, "with_the_array's_own_slowing": 0.97, "weight_kept_percent": 98, "on_the_dopant_percent": 2.7, "mostly_in_its_shell": "p", "on_the_replaced_atom_when_undoped_percent": 2.3}, "scattering_potential_for_holes_eV_ang3": 31.0}, "TASK, a meta-GGA made for band gaps": {"k_mesh": "6×6×6, shifted off Γ", "spin": "It was run without spin.", "outcome": "Each dopant gives 1 free hole to the host's valence band, or 6.1×10²⁰ cm⁻³.", "gap_change_eV": -0.158, "conduction_edge": {"shift_eV": -0.107, "weight_kept_percent": 91, "on_the_dopant_percent": 3.6}, "valence_edge": {"shift_eV": 0.052, "weight_kept_percent": 99, "on_the_dopant_percent": 2.9}, "free_holes": {"with_the_dopant": {"fermi_level_below_the_valence_edge_eV": 0.176, "fermi_level_below_the_conduction_edge_eV": 1.853, "absorption_edge's_rise_eV": 0.149, "optical_mass_in_electron_masses": 0.501, "unscreened_plasma_energy_eV": 1.3}, "undoped_in_a_uniform_background": {"gap_change_eV": 0.015, "fermi_level_below_the_valence_edge_eV": 0.182, "absorption_edge's_rise_eV": 0.329, "optical_mass_in_electron_masses": 0.492, "unscreened_plasma_energy_eV": 1.31}, "undoped_with_rigid_bands": {"fermi_level_below_the_valence_edge_eV": 0.183, "absorption_edge's_rise_eV": 0.315, "optical_mass_in_electron_masses": 0.489, "unscreened_plasma_energy_eV": 1.32, "states_at_the_fermi_level_per_eV_cm3": 5.1e+21}}, "band_at_the_fermi_surface": {"slope_over_the_undoped_band's": 0.98, "at_each_pair_of_k_points": [0.97, 0.98, 0.98, 0.98], "with_only_the_seven_nearest_put_down_to_the_array": 0.97, "with_the_array's_own_slowing": 0.97, "weight_kept_percent": 98, "on_the_dopant_percent": 3.0, "mostly_in_its_shell": "p", "on_the_replaced_atom_when_undoped_percent": 2.3}, "scattering_potential_for_holes_eV_ang3": 34.0}, "LAK, a meta-GGA made for gaps and bonding": {"k_mesh": "6×6×6, shifted off Γ", "spin": "It was run without spin.", "outcome": "Each dopant gives 1 free hole to the host's valence band, or 6.1×10²⁰ cm⁻³.", "gap_change_eV": -0.132, "conduction_edge": {"shift_eV": -0.079, "weight_kept_percent": 94, "on_the_dopant_percent": 2.7}, "valence_edge": {"shift_eV": 0.053, "weight_kept_percent": 99, "on_the_dopant_percent": 3.0}, "free_holes": {"with_the_dopant": {"fermi_level_below_the_valence_edge_eV": 0.159, "fermi_level_below_the_conduction_edge_eV": 1.632, "absorption_edge's_rise_eV": 0.154, "optical_mass_in_electron_masses": 0.556, "unscreened_plasma_energy_eV": 1.23}, "undoped_in_a_uniform_background": {"gap_change_eV": 0.009, "fermi_level_below_the_valence_edge_eV": 0.165, "absorption_edge's_rise_eV": 0.301, "optical_mass_in_electron_masses": 0.544, "unscreened_plasma_energy_eV": 1.25}, "undoped_with_rigid_bands": {"fermi_level_below_the_valence_edge_eV": 0.166, "absorption_edge's_rise_eV": 0.292, "optical_mass_in_electron_masses": 0.541, "unscreened_plasma_energy_eV": 1.25, "states_at_the_fermi_level_per_eV_cm3": 5.7e+21}}, "band_at_the_fermi_surface": {"slope_over_the_undoped_band's": 0.97, "at_each_pair_of_k_points": [0.97, 0.97, 0.97, 0.97], "with_only_the_seven_nearest_put_down_to_the_array": 0.97, "with_the_array's_own_slowing": 0.97, "weight_kept_percent": 98, "on_the_dopant_percent": 3.2, "mostly_in_its_shell": "p", "on_the_replaced_atom_when_undoped_percent": 2.3}, "scattering_potential_for_holes_eV_ang3": 33.0}, "agreement": "The methods agree on the number of free carriers. At the undoped lattice the gap narrows in HSE06, r²SCAN, TASK and LAK. Against the rigid bands', the optical mass changes by no more than 8% in HSE06, r²SCAN, TASK and LAK."}, "run_times": ["PBEsol relaxation of a doped cell in VASP, 6 runs (64 atoms): 171 to 372 s each on 16 vCPUs (AMD EPYC, Intel Xeon).", "r²SCAN relaxation of a doped cell in VASP, 3 runs (64 atoms): 884 to 6,988 s each on 32 vCPUs (AMD EPYC).", "r²SCAN bands of the doped cell in VASP (64 atoms): 1,702 s on 32 vCPUs (AMD EPYC).", "r²SCAN stress of the doped cell in VASP (64 atoms): 1,919 s on 32 vCPUs (AMD EPYC).", "r²SCAN stress of the undoped cell in VASP (64 atoms): 2,701 s on 32 vCPUs (AMD EPYC).", "r²SCAN bands of the undoped cell in VASP (64 atoms): 1,811 s on 32 vCPUs (AMD EPYC).", "r²SCAN bands of the undoped cell with carriers in a uniform background in VASP (64 atoms): 1,707 s on 32 vCPUs (AMD EPYC).", "TASK bands of the doped cell in VASP (64 atoms): 1,503 s on 32 vCPUs (AMD EPYC).", "TASK bands of the undoped cell in VASP (64 atoms): 1,459 s on 32 vCPUs (AMD EPYC).", "TASK bands of the undoped cell with carriers in a uniform background in VASP (64 atoms): 1,661 s on 32 vCPUs (AMD EPYC).", "LAK bands of the doped cell in VASP (64 atoms): 1,775 s on 32 vCPUs (AMD EPYC).", "LAK bands of the undoped cell in VASP (64 atoms): 1,492 s on 32 vCPUs (AMD EPYC).", "LAK bands of the undoped cell with carriers in a uniform background in VASP (64 atoms): 1,437 s on 32 vCPUs (AMD EPYC).", "HSE06 bands of the doped cell in VASP (64 atoms): 10,140 s on 32 vCPUs (AMD EPYC).", "HSE06 bands of the undoped cell in VASP (64 atoms): 8,364 s on 32 vCPUs (AMD EPYC).", "HSE06 bands of the undoped cell with carriers in a uniform background in VASP (64 atoms): 8,285 s on 32 vCPUs (AMD EPYC)."]}